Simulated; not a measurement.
{"formula": "K2CuSbCl6", "space_group": "P1", "property": "electric field gradients and quadrupole couplings", "method": {"name": "r²SCAN+rVV10", "program": "dft", "known_error": "In our tests on 74 crystals, 83 quadrupole couplings of various elements lay typically 10% from the measured ones, and within 25% four times in five, though small ones can be far off."}, "notes": ["The gradients are for atoms at rest. Vzz is the tensor's principal value of largest size. A coupling is the size of eQVzz/h, for the isotope's tabulated quadrupole moment Q (Stone, IAEA, INDC(NDS)-0833, 2021). A site's number counts its element's sites in the structure's order.", "Spin–orbit coupling is left out, which can move the gradients at and beside Sb. In our tests it moved some heavy elements' by next to nothing, and Bi's in Bi₂Se₃ by over half.", "The remaining notes are on the crystal's structure and ground state.", "r²SCAN binds monovalent Cu in halides too weakly against divalent Cu and the metal, by 0.3 to 0.5 eV for each Cu atom in our tests against measurement. So it makes the real CuCl, CuBr and CuI unstable, and halides with less Cu too stable.", "r²SCAN+rVV10 puts Cu's and Ag's filled d levels too high, so such a compound's gap is typically 1 to 2 eV too narrow, and can close.", "With spin–orbit coupling a gap in r²SCAN+rVV10 is usually too narrow, so it needn't be nearer the real one than the gap without."], "caution": "Some of these results are doubtful; see the notes after them.", "values": {"sites": {"K1": {"Vzz_1e21_V_per_m2": -1.0, "asymmetry": 0.85, "isotope": "39K", "quadrupole_coupling_size_MHz": 1.46, "highest_NQR_line_MHz": 0.813}, "K2": {"Vzz_1e21_V_per_m2": 0.98, "asymmetry": 0.53, "isotope": "39K", "quadrupole_coupling_size_MHz": 1.43, "highest_NQR_line_MHz": 0.75}, "Cu": {"Vzz_1e21_V_per_m2": 2.17, "asymmetry": 0.81, "Vzz_axis": "at 89° to its shortest bond (to Cl)", "isotope": "63Cu", "quadrupole_coupling_size_MHz": 11.5, "highest_NQR_line_MHz": 6.37}, "Sb": {"Vzz_1e21_V_per_m2": -5.95, "asymmetry": 0.48, "isotope": "121Sb", "quadrupole_coupling_size_MHz": 78.1, "highest_NQR_line_MHz": 22.5}, "Cl1": {"Vzz_1e21_V_per_m2": 13.9, "asymmetry": 0.06, "isotope": "35Cl", "quadrupole_coupling_size_MHz": 27.4, "highest_NQR_line_MHz": 13.7}, "Cl2": {"Vzz_1e21_V_per_m2": 10.6, "asymmetry": 0.54, "isotope": "35Cl", "quadrupole_coupling_size_MHz": 20.9, "highest_NQR_line_MHz": 11.0}, "Cl3": {"Vzz_1e21_V_per_m2": 14.5, "asymmetry": 0.07, "isotope": "35Cl", "quadrupole_coupling_size_MHz": 28.7, "highest_NQR_line_MHz": 14.3}, "Cl4": {"Vzz_1e21_V_per_m2": 8.37, "asymmetry": 0.42, "isotope": "35Cl", "quadrupole_coupling_size_MHz": 16.5, "highest_NQR_line_MHz": 8.51}, "Cl5": {"Vzz_1e21_V_per_m2": 13.6, "asymmetry": 0.21, "isotope": "35Cl", "quadrupole_coupling_size_MHz": 26.8, "highest_NQR_line_MHz": 13.5}, "Cl6": {"Vzz_1e21_V_per_m2": 11.1, "asymmetry": 0.2, "isotope": "35Cl", "quadrupole_coupling_size_MHz": 21.9, "highest_NQR_line_MHz": 11.0}}}, "structure": {"cell": {"a": 6.57, "b": 7.446, "c": 7.366, "alpha": 120.31, "beta": 100.22, "gamma": 105.48}, "sites": [["K", "1a", 0, 0, 0], ["K", "1a", 0.3607, 0.8225, 0.4607], ["Cu", "1a", 0.771, 0.5773, 0.2369], ["Sb", "1a", 0.1763, 0.4071, 0.7127], ["Cl", "1a", 0.4073, 0.2629, 0.4821], ["Cl", "1a", 0.3941, 0.3792, 0.0359], ["Cl", "1a", 0.4488, 0.8164, 0.9053], ["Cl", "1a", 0.8754, 0.9438, 0.5415], ["Cl", "1a", 0.9397, 0.4133, 0.3776], ["Cl", "1a", 0.9535, 0.5895, 1.0029]], "relaxed_in": "r²SCAN+rVV10", "starting_structure": "a calculated one from the Alexandria database"}, "ground_state": {"method": "r²SCAN+rVV10", "program": "dft", "energy_above_hull_meV_per_atom": 38, "magnetic_order": "none"}, "notes_on_the_results": {"notes": ["By Löwdin's projections, Cu's d orbitals hold 9.85 electrons, and dxy + dx²−y² − (dxz + dyz)/2 − dz² is +0.01, with z along the axis of Vzz. These counts move charge from anions to cations, so they compare only between sites with like neighbours, and to about 0.03 electron. A positive imbalance makes Vzz more positive, but uneven p orbitals, which aren't counted, often outweigh it.", "Where the asymmetry is near 1, Vzz's sign and axis say little."]}, "run_times": {"this_property": ["r²SCAN+rVV10 single point with electric field gradients (10 atoms, 150 k-points): 17 s on 16 vCPUs (Intel Xeon).", "r²SCAN+rVV10 single point (10 atoms, 150 k-points): 20 s on 16 vCPUs (Intel Xeon).", "Together these used 9.9 vCPU-minutes."]}}